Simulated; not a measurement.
{"formula": "Bi3O4Cl", "space_group": "C2/c", "property": "an insulator's optical gap, which is its quasiparticle gap less the exciton's binding", "method": {"name": "G₀W₀ with the Wannier–Mott model, starting from the crystal as relaxed in r²SCAN", "program": "dft", "as_run": ["Optical gap by G₀W₀, with the Wannier–Mott model in place of the Bethe–Salpeter equation, in the DFT code, from r²SCAN's states on its structure from r²SCAN. Spin–orbit coupling, phonons and the ions' screening are left out."], "by_quantity": ["optical gap: G₀W₀ and the Wannier–Mott model, for the lowest exciton, which may be dark or indirect; with the binding by the Wannier–Mott model"], "in_general": "The lowest singlet exciton's binding energy is taken off G₀W₀'s gap from r²SCAN, which copper can make 1 eV too low. Spin–orbit coupling, phonons and the ions' screening are left out. The result missed 45 measured optical gaps above 3 eV by 0.4 eV on average, against HSE06's 0.8. It was 0.3 eV too high in d⁰ and f⁰ oxides under 5 eV, probably partly because our basis is incomplete, and averaged 0.3 too low above 5 eV. The DFT code calculates the quasiparticle levels and solves the equation. Our own scripts extrapolate both in k-points and basis, subtract the binding from the gap, and use the Wannier–Mott formula for an exciton that is too wide.", "caveats": ["No parameter was fitted to measurement, but r²SCAN is G₀W₀'s usual start here because it came nearest to measured gaps in tests, which may have included this crystal."]}, "notes": ["Optical gap by G₀W₀, with the Wannier–Mott model in place of the Bethe–Salpeter equation, in the DFT code, from r²SCAN's states on its structure from r²SCAN. Spin–orbit coupling, phonons and the ions' screening are left out."], "caution": "Some of these results are doubtful; see the notes after them.", "values": {"optical_gap_by_G₀W₀_and_the_Wannier–Mott_model_in_eV": "3.86 (with the binding by the Wannier–Mott model)", "energy_of_the_lowest_direct_exciton_by_G₀W₀_and_the_Wannier–Mott_model_in_eV": 3.95, "excess_of_the_least_direct_gap_over_the_band_gap_by_G₀W₀_before_the_exciton_in_eV": 0.09, "binding_energy_of_the_exciton_that_the_optical_gap_counts_in_eV": "0.15 (by the Wannier–Mott model)", "band_gap_by_G₀W₀_before_the_exciton_in_eV": 4.01, "is_found_to_have_a_dark_or_weak_lowest_exciton_with_no_bright_line_within_0.4_eV_(counted_as_no_if_its_brightness_isn't_calculated)": false}, "structure": {"cell": {"a": 19.452, "b": 5.692, "c": 5.73, "beta": 105.69}, "sites": [["Bi", "4e", 0, 0.704, 0.25], ["Bi", "8f", 0.1455, 0.2051, 0.4365], ["O", "8f", 0.0648, 0.4312, 0.4829], ["O", "8f", 0.0927, 0.039, 0.1082], ["Cl", "4c", 0.25, 0.25, 0]], "relaxed_in": "r²SCAN", "starting_structure": "a measured one from the Crystallography Open Database"}, "notes_on_the_results": {"notes": ["Band gap by G₀W₀: 4.01 eV, indirect, from the zone-boundary point k = (0.5, 0.5, 0) to the zone-boundary point k = (1, 0, 0). The least direct gap is 4.10 eV, at the zone-boundary point k = (1, 0, 0). Here k is in the reciprocal axes of the conventional cell.", "The exciton is too wide for the equation's k-meshes, so its binding there isn't settled. The Wannier–Mott model stands in, with r²SCAN's masses and an electronic permittivity of 4.97 by perturbation theory. It gives a binding energy of 0.15 eV. The exciton's brightness isn't calculated.", "Optical gap: 3.86 eV, with a numerical error of about 0.12 eV. The binding energy is taken off the band gap, which lies a little under the least direct one.", "Spin–orbit coupling narrows r²SCAN's gap by 0.26 eV, which isn't included."], "on_the_method": {"caveats": ["The exciton is too wide for the equation's k-meshes, so its binding there isn't settled. The Wannier–Mott model stands in, with r²SCAN's masses and an electronic permittivity of 4.97 by perturbation theory. It gives a binding energy of 0.15 eV."], "uncertainty_of_the_calculation": {"optical gap": "0.12 eV"}}}, "run_times": {"this_calculation": ["G₀W₀@r²SCAN quasiparticle energies with their ground state, 3 runs (16 atoms): from 16 s (4 k-points, 770 bands, 100 eV screening cutoff) to 32 s (4 k-points, 846 bands, 105 eV screening cutoff) on 4 vCPUs (AMD EPYC), summing to 72 s.", "G₀W₀@r²SCAN quasiparticle energies with their ground state, 2 runs (16 atoms): 20 s (20 k-points, 770 bands, 100 eV screening cutoff) and 27 s (4 k-points, 1,570 bands, 165 eV screening cutoff) on 16 vCPUs (Intel Xeon).", "G₀W₀@r²SCAN quasiparticle energies with their ground state (16 atoms, 4 k-points, 3,007 bands, 260 eV screening cutoff): 41 s on 60 vCPUs (AMD EPYC).", "r²SCAN single point with band energies, 4 runs (16 atoms): from 5 s (36 k-points, bands at 7 k-points) to 11 s (128 k-points, bands at 53 k-points) on 16 vCPUs, summing to 29 s.", "r²SCAN single point with band energies (16 atoms, 36 k-points, bands at 1 k-point): 6 s on 4 vCPUs (AMD EPYC 9R45).", "r²SCAN DFPT permittivity and Born charges with their ground state (16 atoms, 36 k-points, 144-point k-mesh for the field's response in a reduced basis): 2.6 min on 16 vCPUs (AMD EPYC).", "BSE@r²SCAN singlet and triplet excitons with their ground state and RPA screening, 3 runs (16 atoms, 9 valence and 5 conduction bands, 245 empty bands in the screening, 50 eV screening cutoff): from 59 s (36 k-points) to 3.1 min (72 k-points) on 16 vCPUs (AMD EPYC), summing to 6.1 min.", "r²SCAN+SOC single point with band energies (16 atoms, 36 k-points, with a search for the band edges over many further k-points): 17 s on 16 vCPUs (Intel Xeon).", "Together these used 3.5 vCPU-hours."]}}